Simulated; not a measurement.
{"formula": "KLiMnSe2", "space_group": "I-4m2", "property": "electric field gradients and quadrupole couplings", "method": {"name": "r²SCAN", "program": "dft", "known_error": "In our tests on 74 crystals, none a known magnet or with a U, 83 quadrupole couplings lay typically 10% from the measured ones, but small ones can be far off, and in four salts with nearly degenerate d orbitals Fe's Mössbauer splittings were mostly 1.6 to 3 times too large."}, "notes": ["The gradients are for atoms at rest. Vzz is the tensor's principal value of largest size. A coupling is the size of eQVzz/h, for the isotope's tabulated quadrupole moment Q (Stone, IAEA, INDC(NDS)-0833, 2021).", "The gradients are those of the magnetic state, whose order, uneven filling of the orbitals or slight distortion can give a site a gradient or an asymmetry that the structure's symmetry forbids. Where it makes a site's atoms differ, the largest is given. An NQR line leaves out the hyperfine field of that order, which would split it.", "The remaining notes are on the crystal's structure and ground state.", "r²SCAN can choose the wrong magnetic order, or give one to a crystal that really has none."], "caution": "The crystal's structure or ground state is in some doubt; see the notes after the results.", "values": {"sites": {"K": {"Vzz_1e21_V_per_m2": -0.064, "asymmetry": 0.02, "isotope": "39K", "quadrupole_coupling_size_MHz": 0.093, "highest_NQR_line_MHz": 0.047}, "Li": {"Vzz_1e21_V_per_m2": -0.006, "asymmetry": 0.03, "isotope": "7Li", "quadrupole_coupling_size_MHz": 0.0062, "highest_NQR_line_MHz": 0.0031}, "Mn": {"Vzz_1e21_V_per_m2": 1.49, "asymmetry": 0.0, "Vzz_axis": "along c", "isotope": "55Mn", "quadrupole_coupling_size_MHz": 11.9, "highest_NQR_line_MHz": 3.57}, "Se": {"Vzz_1e21_V_per_m2": 6.79, "asymmetry": 0.73}}}, "structure": {"cell": {"a": 4.188, "c": 13.765}, "sites": [["K", "2a", 0, 0, 0], ["Li", "2c", 0, 0.5, 0.25], ["Mn", "2d", 0, 0.5, 0.75], ["Se", "4e", 0, 0, 0.3547]], "relaxed_in": "r²SCAN", "starting_structure": "a calculated one, made by putting other elements into a structure from the Materials Project or the Crystallography Open Database and relaxing it with the learned potential PET-OMat"}, "ground_state": {"method": "r²SCAN", "program": "dft", "energy_above_hull_meV_per_atom": 0, "magnetic_order": "antiferromagnetic"}, "notes_on_the_results": {"notes": ["By Löwdin's projections, Mn's d orbitals hold 5.43 electrons, and dxy + dx²−y² − (dxz + dyz)/2 − dz² is +0.02, with z along the axis of Vzz. These counts move charge from anions to cations, so they compare only between sites with like neighbours, and to about 0.03 electron. A positive imbalance makes Vzz more positive, but uneven p orbitals, which aren't counted, often outweigh it.", "The remaining notes are on the crystal's structure and ground state.", "Without a U, the gap in r²SCAN of a compound with moments on an open d shell can be several times too narrow."]}, "run_times": {"this_property": ["r²SCAN single point with electric field gradients (10 atoms, 160 k-points, spin-polarised): 72 s on 4 vCPUs (Intel Xeon).", "r²SCAN single point (10 atoms, 160 k-points, spin-polarised): 1.9 min on 4 vCPUs (Intel Xeon).", "Together these used 12 vCPU-minutes."]}}